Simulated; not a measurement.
{"formula": "Ba6Pt2Cu", "space_group": "C2/m", "property": "electric field gradients and quadrupole couplings", "method": {"name": "r²SCAN+rVV10", "program": "our DFT code", "known_error": "In our tests on 74 crystals, 83 quadrupole couplings of various elements lay typically 10% from the measured ones, and within 25% four times in five, though small ones can be far off."}, "notes": ["The gradients are for atoms at rest. Vzz is the tensor's principal value of largest size. A coupling is the size of eQVzz/h, for the isotope's tabulated quadrupole moment Q (Stone, IAEA, INDC(NDS)-0833, 2021). A site's number counts its element's sites in the structure's order. The gradients are calculated with harder PAW data than usual, which can change the gradients at elements other than Pt by about a tenth.", "Spin–orbit coupling is left out, which can move the gradients at and beside Pt. In our tests it moved some heavy elements' by next to nothing, and Bi's in Bi₂Se₃ by over half.", "The gradient at Pt is what is left of large parts that cancel. In our repeats of gradients over 0.3 × 10²¹ V/m² that passed our other checks, our DFT code's and VASP's sizes differed by over a quarter at 3 of 36 sites of Pd and 12 of 55 of Pt."], "caution": "Some of these results are doubtful; see the notes after them.", "values": {"sites": {"Ba1": {"Vzz_1e21_V_per_m2": 1.86, "asymmetry": 0.58, "isotope": "137Ba", "quadrupole_coupling_size_MHz": 10.6, "highest_NQR_line_MHz": 5.61}, "Ba2": {"Vzz_1e21_V_per_m2": 0.47, "asymmetry": 0.16, "isotope": "137Ba", "quadrupole_coupling_size_MHz": 2.68, "highest_NQR_line_MHz": 1.34}, "Ba3": {"Vzz_1e21_V_per_m2": -1.92, "asymmetry": 0.29, "isotope": "137Ba", "quadrupole_coupling_size_MHz": 11.0, "highest_NQR_line_MHz": 5.56}, "Cu": {"Vzz_1e21_V_per_m2": -0.83, "asymmetry": 0.78, "isotope": "63Cu", "quadrupole_coupling_size_MHz": 4.42, "highest_NQR_line_MHz": 2.42}}}, "structure": {"cell": {"a": 19.899, "b": 4.574, "c": 9.099, "beta": 102.68}, "sites": [["Ba", "4i", 0.165, 0, 0.0991], ["Ba", "4i", 0.1725, 0, 0.5695], ["Ba", "4i", 0.4922, 0, 0.7515], ["Pt", "4i", 0.3337, 0, 0.6689], ["Cu", "2a", 0, 0, 0]], "relaxed_in": "r²SCAN+rVV10", "starting_structure": "a calculated one from the Alexandria database"}, "ground_state": {"method": "r²SCAN+rVV10", "program": "our DFT code", "energy_above_hull_meV_per_atom": 56, "magnetic_order": "none"}, "notes_on_the_results": {"notes": ["By Löwdin's projections, Pt's d orbitals hold 9.19 electrons, and dxy + dx²−y² − (dxz + dyz)/2 − dz² is −0.01, with z along the axis of Vzz. These counts move charge from anions to cations, so they compare only between sites with like neighbours, and to about 0.03 electron. A positive imbalance makes Vzz more positive, but uneven p orbitals, which aren't counted, often outweigh it.", "At Ba1, Ba2, Ba3 and Cu, a coarser mesh of k-points may change the gradient by up to a quarter, or by 0.04 × 10²¹ V/m² where it is small.", "The remaining notes are on the crystal's structure and ground state.", "No moments are counted, by the atomic spheres and the net moment, but the run that gives the ground state's energy is spin-polarised, which the real crystal may not be. Its spin density's absolute value adds up to 0.15 μB per atom. Other results here may be for a state without spin."]}, "run_times": {"this_property": ["Our DFT code, r²SCAN+rVV10 single point with electric field gradients, 2 runs (9 atoms, 800 eV cutoff): 1.8 min (576 k-points) and 2.1 min (972 k-points) on 16 vCPUs (AMD EPYC).", "Our DFT code, r²SCAN+rVV10 single point (9 atoms, 240 k-points, spin-polarised): 2.9 min on 16 vCPUs (AMD EPYC).", "Together these used 1.8 vCPU-hours."]}}